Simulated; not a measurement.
{"fragment": "SiH3SiH2SiH2", "formula": "Si3H7", "covered_by": "CH2CHCH2*, 2 in the cell, or 1.7 a nm²", "face": "NiSi(111)", "about": "Part of a network of reactions for the thermal atomic layer deposition of NiSi on itself. The slab was cut from the crystal at rev-vdW-DF2's lattice (a = 5.156, b = 3.364, c = 5.600 Å), and is 8.2 Å thick, with its lowest 57% of atoms held and Ni and Si outermost. In rev-vdW-DF2 it had the lowest surface energy, by only 1 to 3%, of 39 endings of 9 low-index faces that aren't polar, each in its smallest cell, at chemical potentials midway between those of the film's equilibria with its two neighbouring solids. In rev-vdW-DF2's tests of this slab with Cl, CO and an adatom, a finer k-mesh than the energies' moved an energy of adsorption by up to 0.01 eV (0.8%), a wider cell (where the site was the same) by 0.009 eV (0.7%), and more held layers by 0.03 eV (2.3%), where the percentages are of those energies' mean size.", "method": "Plane-wave PAW DFT in our DFT code. rev-vdW-DF2 made the structures and vibrations, from starts that learned potentials proposed, and r²SCAN+rVV10, optB88-vdW and RPBE are single points on those structures. optB88-vdW is close kin to rev-vdW-DF2, so their agreement shows little. RPBE has no dispersion, so it binds large fragments too weakly, to the slab and to each other. A star marks what is adsorbed. Energies are electronic, with no zero-point energy unless they say so. PET-MAD ran with D3 dispersion. The slab is Ni42Si48, with its lowest 51 atoms held, in a cell of 1.16 nm² by 27.5 Å, with a dipole correction. Its k-mesh is 2×2 shifted for structures and 3×3 shifted for energies, which are extrapolated from a Gaussian smearing of 0.2 eV. Each energy had a search for lower electronic states. rev-vdW-DF2's also tested for a magnet, and the other methods have spin only where it found one. In a bond or a structure the slab's atoms are marked (s) and the layer's (l), and z is from the slab's highest atom under the layer alone. Atoms count as bonded within 1.22 times the sum of their covalent radii plus 0.1 Å, and hollows of different stacking aren't told apart. Wavenumbers are with the slab held still, so by the reduced mass the stretch of a bond to one of its atoms is too low, by up to about half where that atom is much the lighter. The layer is held still too, so the stretch of a heavy atom's bond to one of its light atoms can be several times too low. The layer's copies are spectators, and whatever the equation names is added to them. Every structure has that same count, which stay whole on the slab but are arranged anew, and its energy is taken against the layer alone, as its own search arranged it, which needn't be the lowest way. What is added can squeeze the spectators into the rest of a small cell, which can cost more than on a wide face at this coverage. Only a metal atom that is added, bare or in a complex, may bond to spectators, and not if one of its ligands is their like. Any other bond to one counts as another species, and so as another step. Whether such a layer would form, or last at a process's temperature, isn't tested here.", "the_layer_alone_in_rev-vdW-DF2": {"copies_by_their_bonds": {"C to 1 Si (×3)": 2}}, "known_errors": ["Against 9 binding energies of H, O and small molecules on Ru, Rh and Ir, derived from measurements, the mean absolute error was 0.33 eV (29% of the mean size) in rev-vdW-DF2, 0.49 (43%) in r²SCAN+rVV10, 0.33 (29%) in optB88-vdW and 0.29 (25%) in RPBE. In rev-vdW-DF2, all of them were too strong. RPBE's error is mostly that of NH₃ and two alkanes, which it binds too weakly or not at all. In rev-vdW-DF2, 7 differences between them of over 0.2 eV (0.61 on average) were 25% off, and 100% had the right sign. So rev-vdW-DF2 missed our pass mark (0.2 eV and 25%, with differences under 50% off and 85% right in sign). Trends between faces are barely tested. No measured case had a halogen, a precursor or a large ligand, or was on Mo or a compound.", "That check is of clean faces. Among spectators only two values were checked, water's binding among O on Ru and CO's barrier to burning among O on Rh (with 0.44 of a layer, against the measured 0.5), and the mean absolute error was 0.18 eV (20% of the mean size) in rev-vdW-DF2, 0.33 (37%) in r²SCAN+rVV10, 0.18 (21%) in optB88-vdW and 0.27 (30%) in RPBE. These are too few for a pass.", "A lower arrangement may exist. A fragment that is no step's reactant has seldom had such a start.", "Of 161 random states and tops on covered faces, a search twice as long from another seed found one lower by over 0.1 eV for 29 (18%), by 1.12 eV at most, and only a higher one for 25. It found one for 1 of the 2 that had none.", "In 14 random cases with no spin in the narrower cells, VASP's r²SCAN+rVV10 gave the saddles' heights over their two ends within 0.008 eV of this program's on average (1.0% of their mean size), and 0.04 eV at worst."], "search": "The learned potential PET-MAD relaxed 62 starts, and then 32 changes to the lowest. Some were set aside, as it broke up (4 starts). Another learned potential relaxed the lowest again. DFT relaxed 5 of the proposed structures.", "reaction": "3 SiH4(g) → SiH3SiH2SiH2* + 2.5 H2(g)", "its_energy_eV": {"covered": {"rev-vdW-DF2": -1.1, "r²SCAN+rVV10": -1.14, "optB88-vdW": -1.16, "RPBE": -0.08, "range": "1.08 eV, 124% of their mean size (0.06 eV without RPBE)", "signs": "agree"}, "clean": {"rev-vdW-DF2": -1.06, "r²SCAN+rVV10": -1.17, "optB88-vdW": -1.0, "RPBE": -0.12}}, "rise_from_the_clean_face_eV": {"rev-vdW-DF2": -0.04, "r²SCAN+rVV10": 0.03, "optB88-vdW": -0.16, "RPBE": 0.04, "range": "0.20 eV, of values near zero (0.19 eV without RPBE)", "signs": "differ, but only by RPBE's"}, "in_rev-vdW-DF2": {"bonded": "Si to 1 Si", "bonded_on_the_clean_face": "Si to 1 Ni and 1 Si; H to 1 Ni", "bonds_to_the_slab_Å": {"Si1–Si(s)": [2.37]}, "own_bonds_Å": {"Si1–H2": 1.5, "Si1–H3": 1.5, "Si1–Si4": 2.36, "Si4–H5": 1.5, "Si4–H6": 1.5, "Si4–Si7": 2.36, "Si7–H8": 1.5, "Si7–H9": 1.5, "Si7–H10": 1.5}, "bader_charge_e": -0.08, "bader_charges_e": {"Si1": 1.27, "Si4": 1.25, "Si7": 1.93}, "work_function_eV": {"the_layer_alone": 4.2, "with_it": 4.38}, "wavenumbers_cm-1": "38 48 67 78 94 118 135 249 351 366 388 443 481 492 595 614 657 708 843 878 895 896 912 2085 2093 2095 2116 2128 2135 2143", "to_the_nearest_spectators_Å": ["H9–H(l) 2.51", "Si1–C(l) 4.00"], "structure_Å": "Si1 0.00 0.00 2.35; H2 0.86 1.06 2.98; H3 0.51 -1.31 2.88; Si4 -2.19 0.27 3.19; H5 -2.07 0.78 4.60; H6 -2.93 1.32 2.42; Si7 -3.43 -1.74 3.32; H8 -3.43 -2.17 4.75; H9 -4.84 -1.55 2.89; H10 -2.82 -2.84 2.51; Si(s) 0.37 0.11 0.01; H(l) -6.24 0.44 2.28; C(l) -0.12 3.93 1.57"}, "run_times": ["a search for a fragment's layers with the learned potential PET-MAD (154 atoms): 4,420 s on 16 vCPUs (AMD EPYC).", "anneals by molecular dynamics, and relaxations with a learned potential, and not DFT (106 atoms): 54 s on one shared H100.", "relaxations with a learned potential, and not DFT, 2 runs (106 to 116 atoms): 1 to 2 s each on one shared H100.", "rev-vdW-DF2 relaxation of a slab in our DFT code, 7 runs (106 to 116 atoms): 80 to 627 s each on 16 vCPUs (AMD EPYC, Intel Xeon).", "rev-vdW-DF2 single point on a slab in our DFT code, with a search for lower electronic states, 4 runs (106 to 116 atoms): 76 to 421 s each on 16 vCPUs (AMD EPYC, Intel Xeon).", "a search for a fragment's poses with the learned potential PET-MAD (100 atoms): 625 s on 16 vCPUs (AMD EPYC).", "a search for a fragment's poses among spectators with the learned potential PET-MAD (116 atoms): 613 s on 16 vCPUs (Intel Xeon).", "r²SCAN+rVV10 single point on a slab in our DFT code, with a search for lower electronic states, 2 runs (106 to 116 atoms): 184 to 193 s each on 16 vCPUs (AMD EPYC).", "optB88-vdW single point on a slab in our DFT code, with a search for lower electronic states, 2 runs (106 to 116 atoms): 52 to 117 s each on 16 vCPUs (AMD EPYC, Intel Xeon).", "RPBE single point on a slab in our DFT code, with a search for lower electronic states, 2 runs (106 to 116 atoms): 72 to 115 s each on 16 vCPUs (AMD EPYC, Intel Xeon).", "rev-vdW-DF2 force constants of an adsorbate by finite differences in our DFT code, 2 runs (116 atoms): 465 to 941 s each on 16 vCPUs (AMD EPYC, Intel Xeon)."]}